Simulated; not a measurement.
{"formula": "Ho3Ru2Ge3", "space_group": "Cmcm", "property": "Mössbauer parameters", "of": {"nucleus": "99Ru"}, "method": {"name": "r²SCAN", "program": "our DFT code", "known_error": "In our tests its isomer shifts missed 11 measured ones by 0.06 mm/s on average, of a range of 1.9."}, "notes": ["The parameters are for atoms at rest. Velocities are for the γ ray of 89.4 keV. The coupling is eQVzz, for the excited level's tabulated quadrupole moment Q of +231 mb (Stone, IAEA, INDC(NDS)-0833, 2021).", "The isomer shift is against Ru metal, from the density at the nucleus by a straight line that is fitted to the measured shifts of 11 sites. Four of those are complex ions, which we calculated in salts of our own choice. We haven't compared this nucleus's calculated couplings with measured ones. Any hyperfine field from the 4f moments of Ho is left out.", "The remaining notes are on the crystal's structure and ground state.", "Ho is calculated as trivalent, with its 4f electrons held in the core, so their moment and levels are left out. Its PAW file is pslibrary's, regenerated with an added f projector that was set by agreement with VASP."], "values": {"sites": {"Ru": {"isomer_shift_mm_per_s": -0.38, "quadrupole_coupling_mm_per_s": -0.46, "Vzz_1e21_V_per_m2": -5.91, "asymmetry": 0.53, "Vzz_axis": "at 62° to its shortest bond (to Ge)"}}}, "structure": {"cell": {"a": 4.23, "b": 10.752, "c": 13.846}, "sites": [["Ho", "4c", 0, 0.1468, 0.25], ["Ho", "8f", 0, 0.4209, 0.1125], ["Ru", "8f", 0, 0.2866, 0.5822], ["Ge", "4c", 0, 0.8362, 0.25], ["Ge", "8f", 0, 0.1164, 0.0406]], "relaxed_in": "r²SCAN", "starting_structure": "a calculated one from the Materials Project"}, "ground_state": {"method": "r²SCAN", "program": "our DFT code", "energy_above_hull_meV_per_atom": 12, "magnetic_order_without_4f_moments": "none"}, "notes_on_the_results": {"notes": ["By Löwdin's projections, Ru's d orbitals hold 7.47 electrons, and dxy + dx²−y² − (dxz + dyz)/2 − dz² is −0.12, with z along the axis of Vzz. These counts move charge from anions to cations, so they compare only between sites with like neighbours, and to about 0.03 electron. A positive imbalance makes Vzz more positive, but uneven p orbitals, which aren't counted, often outweigh it."]}, "run_times": {"this_property": ["Our DFT code, r²SCAN single point with electric field gradients, 2 runs (16 atoms): 26 s (288 k-points) and 40 s (648 k-points) on 16 vCPUs.", "Our DFT code, r²SCAN single point (16 atoms, 288 k-points): 22 s on 16 vCPUs (AMD EPYC).", "Together these used 23 vCPU-minutes."]}}